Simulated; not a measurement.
{"film": "amorphous In–Ga oxide (In:Ga = 1:2)", "defect": "one added H", "method": "Plane-wave PAW DFT in VASP 6.6.1, with the potentials In_d, Ga_d_GW, Zn, O and H, at 450 eV, in a periodic amorphous cell of about 72 metal atoms, made self-consistent at the one k-point (¼, ¼, ¼). Each run begins with a rough one in PBEsol, which in a charged cell gives a BRMIX warning, as it starts from neutral atoms. Every run is a single point at a structure that r²SCAN relaxed in our DFT code, in a cell that a learned potential had quenched. A defect's structure is a minimum from a search about one site. It needn't be the lowest there, nor its charge the stable one. The cell has one defect for about 100 O, and a uniform background cancels any charge. Its O are matched to the perfect film's by the least movement, which also names any vacant site, and a distance from the defect is from the nearest of that site and its H. r²SCAN and LAK are meta-GGAs, and HSE06 is a screened hybrid. A shift is a core electron's binding energy, as XPS sees it, less its element's mean in the perfect cell. An initial-state shift has no hole, and is that of the depth of r²SCAN's 1s level, for the metals too. A shift with the hole comes from the cost in total energy of taking an electron from one atom's O 1s, In 3d, Ga 2p or Zn 2p shell and out of the cell, while the valence electrons relax, without spin, and the atoms and the other core electrons are held. That cost less the 1s level's depth is set against its mean over eight O, or two atoms of that metal, drawn at random from the perfect cell, and the difference is added to the initial-state shift. A defect's cell is aligned with the perfect one on the levels of the half of the atoms that lie furthest from the defect. The atoms described are any hydroxyl's O, the nearest metal to any H on metal and, where electrons are trapped, the nearby metal or pair of metals whose spheres gain most s electrons in r²SCAN. Beside an H, those must also match the metals that hold the electrons in our DFT code. If that leaves no O or no metal, the most changed one is added, which is that within 4 Å whose 1s level the defect moves most, up or down. In, Ga and Zn count as bonded to O within 2.65, 2.35 and 2.5 Å, and to H within 2.45, 2.2 and 2.25, and H to O within 1.3.", "film's_making": "The film is modelled by 8 cubic, periodic and stoichiometric cells of 180 atoms, with no surface and no hydrogen of their own. A learned potential cooled each from a melt, at 10 K/ps from 1,900 to 700 K, at no pressure. r²SCAN relaxed the cells to zero pressure, though a cube keeps a shear stress of about 1 GPa, and aged them: it put a vacancy (neutral, and +2) or a proton at each O, or a hydride beside each metal atom, relaxed, undid that and relaxed again, and kept any form that was over 0.04 eV lower with no O–O or metal–metal bond. A wider search can still find lower ones. A sputtered or ALD film isn't made so, and its structure may differ.", "known_errors": "An initial-state shift can have the wrong sign beside a defect: in our first 450 or so defects, r²SCAN's hole added 0.4 to 1.0 eV at a hydroxyl, and took 0.3 to 1.0 eV from a metal with trapped electrons, 0.2 ± 0.1 from a hydride's metal and 0.1 ± 0.2 from an O beside a vacancy. Beside a charged defect that was alone, with no free carriers, the shifts would be roughly 0.2 eV higher for each positive charge and lower for each negative one, which can be 100% of them, and that isn't added. The few drawn atoms leave the zero of the shifts with a hole unsure by about 0.04 eV, or 8% of a shift of 0.5 eV. In five defects' cells, a cutoff of 600 eV or four k-points moved r²SCAN's shifts by at most 0.01 eV, or 2% of their mean size. Between gases, such shifts were within about 5% of those of PySCF with all electrons, though each metal had only two or three gases. No larger cell was tried, and no second code has repeated a film.", "lab_check": "Against hydroxyls' measured O 1s shifts in eight crystalline hydroxides and oxyhydroxides, r²SCAN's were 14% (0.16 eV) off on average, mostly too small, which passes our bar of 25%. LAK's and HSE06's were 12% off. In amorphous InGaZnO₄, ZnGa₂O₄ and ZnAl₂O₄, seven separations of O 1s from a metal's line, less the same in that metal's own oxide, were 92% (0.23 eV) off in r²SCAN, which misses that bar, though the sources themselves scatter by 0.1 to 0.3 eV. The shifts of metal–metal bonds in GaSe and InSe had the right sign and were 33% too small, but are too few for a test. No shift at a vacancy or a hydride was checked.", "series": "XPS shifts: added H atoms in amorphous In–Ga oxide (In:Ga = 1:2)", "cell": {"name": "cell 3, site 88", "atoms_with_no_defect": "In24 Ga48 O108", "side_Å": 12.97, "film's_density_g/cm³": 5.82}, "charge": "−1", "hydrogen_is": "H on metal", "atoms_within_4_Å_of_the_defect_or_described_below,_by_their_numbers_in_this_cell,_xyz_in_Å": "H 180: 0.00 0.00 0.00; Ga 44: 0.45 -0.87 -1.41; In 16: 0.57 -0.05 1.85; O 141: 1.76 -1.74 -0.29; O 152: -0.08 0.79 -2.43; O 160: -0.34 1.89 1.97; O 116: -2.40 1.17 -0.69; O 165: -0.78 -2.23 -1.65; Ga 46: -1.83 2.33 0.67; O 88: -0.42 3.05 -0.55; O 112: -1.26 -0.80 2.78; O 121: -1.21 -2.92 0.85; O 114: 1.28 -1.99 2.26; Ga 50: -2.35 -2.25 -0.46; In 0: 1.45 2.42 -1.73; O 73: 2.13 2.56 0.20; Ga 41: -1.83 1.54 -2.41; O 117: 1.61 -1.03 -2.87; O 113: 2.66 0.75 2.26; O 136: -3.24 -1.23 0.96; In 18: 0.70 -3.56 0.32; Ga 33: 3.00 -2.13 1.33; In 21: 3.43 -1.03 -1.70", "about_this_form": ["A wider search in r²SCAN has since found a lower form at this site and charge.", "This form came from a search for H on metal, which usually isn't the lowest at this charge: in r²SCAN a hydroxyl beside a metal–metal bond is often lower."], "atoms": [{"line": "O 1s of atom 165", "is": "the most changed O within 4 Å", "neighbours_(and_how_many_O_each_metal_has)": "Ga at 1.85 Å (4 O), Ga at 1.88 Å (4 O), Ga at 1.97 Å (5 O)", "from_the_defect_Å": 2.89, "in_the_perfect_film": "Ga at 1.82 Å (4 O), Ga at 1.91 Å (4 O), Ga at 2.02 Å (5 O)", "moved_from_there_Å": 0.15, "initial-state_shift_in_r²SCAN_eV": 0.26, "of_which_the_change_from_the_perfect_film_eV": -0.49, "shift_with_the_hole_eV": {"r²SCAN": 0.43, "LAK": 0.45, "HSE06": 0.43}}, {"line": "Ga 2p of atom 44", "is": "the nearest metal to an H on metal", "neighbours": "O at 1.85, 1.87, 1.93 and 2.02 Å; H at 1.72 Å; nearest metal Ga at 2.89 Å", "from_the_defect_Å": 1.72, "in_the_perfect_film": "O at 1.82, 1.82, 1.83 and 1.91 Å; nearest metal Ga at 3.01 Å", "moved_from_there_Å": 0.32, "initial-state_shift_in_r²SCAN_eV": 0.12, "of_which_the_change_from_the_perfect_film_eV": -0.01, "shift_with_the_hole_eV": {"r²SCAN": -0.05, "LAK": -0.06, "HSE06": -0.05}}], "other_atoms_within_4_Å": {"columns": "the atom (and its neighbours), its distance from the defect in Å, its initial-state shift in r²SCAN, and the change in that from the perfect film, in eV", "rows": ["In 16 (5 O and 1 H, was 6 O) 1.93 0.48 0.29", "O 141 (In2Ga2, was In2Ga) 2.49 -0.27 -0.21", "O 152 (InGa3) 2.56 0.71 -0.35", "O 160 (In3Ga, was In2Ga) 2.75 0.03 -0.01", "O 116 (InGa2) 2.76 0.10 -0.12", "Ga 46 (5 O) 3.04 0.47 0.12", "O 88 (In3Ga) 3.12 -0.03 -0.05", "O 112 (InGa2) 3.16 -0.33 -0.28", "O 121 (InGa2) 3.27 -0.40 -0.17", "O 114 (In2Ga2, was In2Ga) 3.27 -0.12 -0.39", "Ga 50 (5 O) 3.29 -0.47 -0.12", "In 0 (6 O) 3.31 0.46 0.12", "O 73 (In2Ga) 3.34 -0.21 0.21", "Ga 41 (4 O) 3.39 -0.08 -0.18", "O 117 (InGa2) 3.45 -0.60 -0.48", "O 113 (InGa2) 3.57 0.21 0.05", "O 136 (InGa2) 3.60 -0.75 -0.26", "In 18 (6 O, was 5 O) 3.64 -0.05 -0.34", "Ga 33 (5 O, was 4 O) 3.91 -0.20 -0.15", "In 21 (6 O) 3.96 0.02 0.09"]}, "initial-state_shifts_in_r²SCAN_of_the_cell's_108_O": {"mean_change_from_the_perfect_film_of_the_13_within_4_Å_eV": -0.2, "greatest_eV": {"here": 0.71, "at_the_same_sites_in_the_perfect_film": 1.06}, "number_over_+0.8_eV": {"here": 0, "at_the_same_sites_in_the_perfect_film": 1}}, "rough_addition_to_the_shifts_beside_the_defect_if_it_were_alone,_with_no_background_or_free_carriers,_as_a_point_charge_in_the_film's_calculated_static_permittivity_eV": -0.2, "mean_seconds_for_one_hole_on_16_vCPUs,_with_the_last_two_starting_from_r²SCAN's_orbitals": {"the start in PBEsol": 290, "r²SCAN": 451, "LAK": 612, "HSE06": 3166}, "run_times": ["r²SCAN ground state, with core levels and field gradients, in VASP, 2 runs (180 to 181 atoms): 460 to 1,068 s each on 16 vCPUs (Intel Xeon).", "single points with a core hole in r²SCAN, then LAK, then HSE06, in VASP, 2 runs (181 atoms): 4,117 to 4,921 s each on 16 vCPUs (AMD EPYC).", "LAK ground state, with core levels and field gradients, in VASP (181 atoms): 896 s on 16 vCPUs (AMD EPYC).", "HSE06 ground state, with core levels and field gradients, in VASP (181 atoms): 3,459 s on 16 vCPUs (AMD EPYC)."]}